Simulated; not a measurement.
{"material": "amorphous Al₃₆Zr₃₁Hf₂₂La₁₁ oxynitride with 7% N", "family": "amorphous high-κ oxides", "design": {"base": "Al", "second": "Hf", "second_percent": 22, "third": "La", "third_percent": 11, "fourth": "Zr", "fourth_percent": 31, "nitrogen": 7}, "nominal_atomic_percent": {"Al": 13.31, "Hf": 8.13, "La": 4.07, "N": 4.41, "O": 58.62, "Zr": 11.46}, "method": "The learned potential PET-MAD-S 1.6 cooled 6 melts of about 99 atoms (starting temperature 3800 to 4500 K) at 83 to 99 K/ps, with its pressure corrected to DFT's, to 45% of their starting temperature, and then to 300 K in a few ps. r²SCAN+rVV10 then relaxed each glass's atoms and volume at 0 K. Springs kept the hot anions from pairing. So fast a quench leaves more disorder than a real glass has, and the composition may really crystallise or unmix. VASP then calculated the cells in r²SCAN+rVV10 at one k-point, without spin. A cell counts as relaxed if no force is over 0.15 eV/Å. A learned potential proposes how the ions follow a strain or a field, and directions in which it slides are pinned. That can leave one cell's modulus a fifth too high. The moduli are Voigt's averages, an upper bound. Neighbours are counted within 1.32 times the cation's usual distance to its three nearest anions, and their means are over the cations. The mean bond length averages each kind of bond's median. The formation energy is from the elements' crystals and molecules, whose runs had their own cutoff and k-meshes, with no correction. The electrons' responses are plain r²SCAN's. The spectrum is of independent electrons on a finer mesh, with the empty bands raised by HSE06's shift. Tauc's line is fitted where α is 30,000 to 200,000 per cm, and no gap is given where it ends well below the cells' lowest transitions. The index is at 633 nm, from ε∞ in a finite field, with that spectrum's dispersion.", "check_against_measurements": {"summary": "Against measurements on dense films and bulk glasses of oxides and oxynitrides, this method's mean error, and its root-mean-square error in a change, were: density 1% low and 5% (45 cases); Young's modulus 18% low and 21% (29 cases); index 1% high and 3% (34 cases); dielectric constant κ 3% low and 37% (76 cases); Tauc gap 13% low and 23% (31 cases, and 1 with no value). Over amorphous materials of all sorts, they were 1% high and 2% for 50 bond lengths, and 1% high and 13% for 53 coordination numbers. No formation energy or thermal conductivity was compared.", "properties": {"density": {"bar": "met", "least_change_taken_as_resolved": "12%"}, "Young's modulus": {"bar": "missed, with an error in a change of 21% (23% among films), against a bar of 11% and 64% for predicting no change", "least_change_taken_as_resolved": "26%"}, "refractive index": {"bar": "missed, with an error in a change of 4.1% among films, against a bar of 3.5% and 19% for predicting no change", "least_change_taken_as_resolved": "7%"}, "dielectric constant κ": {"bar": "missed, with an error in a change of 37% (45% among films), against a bar of 15% and 90% for predicting no change", "least_change_taken_as_resolved": "57%"}, "Tauc gap": {"bar": "missed, with an error in a change of 23%, against a bar of 9% and 39% for predicting no change", "least_change_taken_as_resolved": "26%"}, "mean bond length": {"bar": "missed, with an error in a change of 2.7% among films, against a bar of 2% and 22% for predicting no change", "least_change_taken_as_resolved": "4%"}, "mean coordination number": {"bar": "missed, with an error in a change of 13% (15% among films), against a bar of 10% and 69% for predicting no change", "least_change_taken_as_resolved": "17%"}}}, "known_limit": "In the comparison with measurements, five of nine films with much La or Zr had a calculated κ of 1.6 to 1.8 times the measured one, though two of LaLuO₃ had a third too little. So a rise in κ that comes from adding either may not be real.", "density_g_per_cm3": {"mean": 5.89, "standard_error": 0.051, "cells": 6}, "youngs_modulus_gpa": {"mean": 135.979, "standard_error": 5.453, "cells": 6}, "refractive_index": {"mean": 2.039, "standard_error": 0.013, "cells": 4}, "static_dielectric_constant": {"mean": 17.192, "standard_error": 0.916, "cells": 4}, "tauc_gap_ev": {"mean": 4.692, "standard_error": 0.073, "cells": 4}, "mean_coordination": {"mean": 5.732, "standard_error": 0.051, "cells": 6}, "mean_bond_length_angstrom": {"mean": 2.095, "standard_error": 0.007, "cells": 6}, "formation_energy_ev_per_atom": {"mean": -3.395, "standard_error": 0.01, "cells": 6}, "reuss_lower_bound_on_youngs_modulus_gpa": 124.581, "neighbours": {"Al": {"N": {"number": 0.338, "median_distance_angstrom": 1.845}, "O": {"number": 4.075, "median_distance_angstrom": 1.796}}, "Hf": {"N": {"number": 0.438, "median_distance_angstrom": 2.111}, "O": {"number": 5.708, "median_distance_angstrom": 2.106}}, "La": {"N": {"number": 0.208, "median_distance_angstrom": 2.527}, "O": {"number": 7.375, "median_distance_angstrom": 2.534}}, "N": {"Al": {"number": 1.038, "median_distance_angstrom": 1.845}, "Hf": {"number": 0.808, "median_distance_angstrom": 2.111}, "La": {"number": 0.192, "median_distance_angstrom": 2.527}, "Zr": {"number": 1.692, "median_distance_angstrom": 2.155}}, "O": {"Al": {"number": 0.934, "median_distance_angstrom": 1.796}, "Hf": {"number": 0.785, "median_distance_angstrom": 2.106}, "La": {"number": 0.507, "median_distance_angstrom": 2.534}, "Zr": {"number": 1.109, "median_distance_angstrom": 2.142}}, "Zr": {"N": {"number": 0.647, "median_distance_angstrom": 2.155}, "O": {"number": 5.691, "median_distance_angstrom": 2.142}}}, "spectrum": {"note": "Near and below the gap it includes the defect states that so fast a quench leaves.", "photon_energy_ev": [3.7, 4.2, 4.7, 5.2, 5.7, 6.2, 6.7, 7.2, 7.7], "epsilon_2": [0.0, 0.0, 0.053, 0.251, 0.966, 1.776, 2.75, 3.695, 4.239]}, "notes_on_the_results": {"remarks": ["HSE06's highest filled and lowest empty levels at Γ, which may be a defect's, lie 4.71, 5.18, 4.45, 4.60 eV apart in the cells. It puts the six levels on each side of the gap 1.02 eV further apart, on average, than r²SCAN does.", "Tauc's line is fitted to the cells' mean r²SCAN spectrum of independent electrons, raised by that much, where α is 30,000 to 200,000 cm⁻¹. α first reaches 10,000 cm⁻¹ at 4.85 eV and 100,000 cm⁻¹ at 5.65 eV.", "The cells' own indices are 2.014, 2.055, 2.019, 2.068, and those cells' mean density is 5.907 g/cm³."]}, "run_times": ["melt and quench on the learned potential PET-MAD-S 1.6 (with VASP's single points, to correct its pressure), 6 runs (95 to 100 atoms): 4,884 to 5,285 s each on 4 vCPUs (AMD EPYC).", "r²SCAN+rVV10 relaxation in VASP, 6 runs (95 to 100 atoms): 463 to 1,939 s each on 16 vCPUs (AMD EPYC).", "r²SCAN response to a field in VASP, 4 runs (95 to 100 atoms): 1,751 to 2,971 s each on 16 vCPUs (AMD EPYC, Intel Xeon).", "r²SCAN+rVV10 force constants in VASP, 4 runs (95 to 100 atoms): 707 to 974 s each on 16 vCPUs (AMD EPYC, Intel Xeon).", "r²SCAN+rVV10 elastic constants in VASP, 6 runs (95 to 100 atoms): 811 to 1,879 s each on 16 vCPUs (AMD EPYC).", "HSE06 levels in VASP, 4 runs (95 to 100 atoms): 346 to 473 s each on 16 vCPUs (AMD EPYC).", "r²SCAN optical spectrum in VASP, 4 runs (95 to 100 atoms): 646 to 801 s each on 16 vCPUs (AMD EPYC, Intel Xeon)."]}